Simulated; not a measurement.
{"formula": "Mg2Cu2In", "space_group": "P4/mbm", "property": "electric field gradients and quadrupole couplings", "method": {"name": "r²SCAN", "program": "dft", "known_error": "In our tests on 74 crystals, 83 quadrupole couplings of various elements lay typically 10% from the measured ones, and within 25% four times in five, though small ones can be far off."}, "notes": ["The gradients are for atoms at rest. Vzz is the tensor's principal value of largest size. A coupling is the size of eQVzz/h, for the isotope's tabulated quadrupole moment Q (Stone, IAEA, INDC(NDS)-0833, 2021).", "Spin–orbit coupling is left out, which can move the gradients at and beside In. In our tests it moved some heavy elements' by next to nothing, and Bi's in Bi₂Se₃ by over half."], "caution": "Some of these results are doubtful; see the notes after them.", "values": {"sites": {"Mg": {"Vzz_1e21_V_per_m2": 1.02, "asymmetry": 0.6, "isotope": "25Mg", "quadrupole_coupling_size_MHz": 4.9, "highest_NQR_line_MHz": 1.38}, "Cu": {"Vzz_1e21_V_per_m2": -2.68, "asymmetry": 0.96, "Vzz_axis": "at right angles to c (towards a neighbouring Cu)", "isotope": "63Cu", "quadrupole_coupling_size_MHz": 14.2, "highest_NQR_line_MHz": 8.14}, "In": {"Vzz_1e21_V_per_m2": 15.9, "asymmetry": 0.0, "isotope": "115In", "quadrupole_coupling_size_MHz": 296, "highest_NQR_line_MHz": 49.3}}}, "structure": {"cell": {"a": 6.995, "c": 3.509}, "sites": [["Mg", "4g", 0.1631, 0.6631, 0], ["Cu", "4h", 0.3726, 0.8726, 0.5], ["In", "2b", 0, 0, 0.5]], "relaxed_in": "r²SCAN", "starting_structure": "a calculated one from the Alexandria database"}, "ground_state": {"method": "r²SCAN", "program": "dft", "energy_above_hull_meV_per_atom": 36, "magnetic_order": "none"}, "notes_on_the_results": {"notes": ["By Löwdin's projections, Cu's d orbitals hold 9.84 electrons, and dxy + dx²−y² − (dxz + dyz)/2 − dz² is 0.00, with z along the axis of Vzz. These counts move charge from anions to cations, so they compare only between sites with like neighbours, and to about 0.03 electron. A positive imbalance makes Vzz more positive, but uneven p orbitals, which aren't counted, often outweigh it.", "At Mg and In, a coarser mesh of k-points may change the gradient by up to a quarter, or by 0.04 × 10²¹ V/m² where it is small.", "Where the asymmetry is near 1, Vzz's sign and axis say little."]}, "run_times": {"this_property": ["r²SCAN single point with electric field gradients (10 atoms, 2,352 k-points): 15 s on 16 vCPUs (AMD EPYC).", "r²SCAN single point with electric field gradients (10 atoms, 1,078 k-points): 31 s on 4 vCPUs (AMD EPYC).", "r²SCAN single point (10 atoms, 504 k-points): 23 s on 4 vCPUs (AMD EPYC).", "Together these used 7.6 vCPU-minutes."]}}